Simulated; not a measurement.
{"formula": "Sn2WO5", "space_group": "P2_1/c", "property": "phonon spectrum", "method": {"name": "harmonic phonons by finite displacements in r²SCAN+rVV10", "program": "The DFT code for the forces and phonopy 4.13 for the interpolation, with our own scripts for the force constants and sums", "known_error": "In our tests of r²SCAN on insulators without moments, the highest optical frequency at Γ, without any longitudinal shift, was typically 1.3% from the measured one (91 crystals) and the entropy at 298 K 1.2% (62), with nine in ten within about 6 and 4%, but one soft polar mode was 30% too low."}, "notes": ["The force constants are from frozen waves at 8 distinct wavevectors, on a superlattice that is at least 15 Å across.", "The LO–TO splitting is from Born charges and ε∞ found by perturbation theory with r²SCAN.", "The optical frequencies at Γ are without the shift of the longitudinal modes.", "The sums over the modes are given whether or not the crystal survives to each temperature, and leave out anharmonicity and thermal expansion.", "An instability between the calculated wavevectors could be missed, as could a weak one to a uniform strain.", "The Debye temperature is that of a Debye spectrum with the same mean frequency, and can lie far from the usual one, which rests on the sound waves.", "The dispersion's lines are in the reciprocal axes of the conventional cell, and run from Γ up to the wave that doubles the primitive cell. A point with * is interpolated, which is least sure for the lowest branches, and can make a real mode imaginary. At ζ = 0 the longitudinal modes have their shift for that direction. Only the lowest and the highest modes are listed, and … stands for the rest.", "Wavevectors q are in the reciprocal axes of the conventional cell.", "The values leave out spin–orbit coupling.", "The remaining notes are on the crystal's structure and ground state.", "The gap in r²SCAN+rVV10 is typically 20 to 30% too narrow, by our tests."], "values": {"has_imaginary_modes": false, "highest_frequency_cm-1": 945, "optical_frequencies_at_gamma_cm-1": [16, 27, 42, 45, 45, 49, 49, 50, 52, 61, 62, 64, 64, 66, 67, 69, 74, 76, 77, 78, 78, 78, 80, 81, 82, 84, 84, 87, 88, 88, 91, 91, 96, 103, 104, 106, 106, 109, 111, 111, 112, 124, 127, 131, 132, 138, 138, 140, 146, 146, 148, 149, 150, 150, 155, 159, 161, 162, 163, 164, 164, 164, 169, 171, 171, 177, 177, 181, 183, 191, 194, 194, 200, 203, 204, 206, 208, 210, 211, 213, 215, 219, 222, 222, 226, 229, 235, 239, 244, 245, 247, 247, 248, 260, 260, 274, 275, 278, 282, 292, 294, 297, 299, 303, 310, 310, 313, 316, 319, 322, 326, 328, 332, 335, 346, 347, 350, 360, 361, 369, 374, 381, 382, 383, 389, 404, 404, 426, 428, 436, 436, 436, 440, 442, 444, 464, 467, 476, 477, 480, 485, 492, 492, 493, 493, 505, 513, 513, 514, 532, 538, 551, 554, 558, 561, 562, 564, 565, 568, 584, 592, 608, 608, 616, 619, 624, 625, 649, 656, 661, 669, 675, 677, 748, 758, 759, 760, 766, 766, 780, 785, 883, 885, 888, 889, 933, 935, 938, 942], "highest_longitudinal_frequency_at_gamma_cm-1": 945, "frequencies_at_zone_boundary_cm-1": {"q = (0, 1/2, 0)": [10, 10, 19, 19, 30, 30, 44, 44, 50, 50, 52, 52, 62, 62, 63, 63, 67, 67, 72, 72, 77, 77, 78, 78, 79, 79, 82, 82, 85, 85, 87, 87, 88, 88, 95, 95, 103, 103, 107, 107, 111, 111, 113, 113, 125, 125, 132, 132, 139, 139, 145, 145, 146, 146, 150, 150, 154, 154, 160, 160, 161, 161, 163, 163, 168, 168, 172, 172, 178, 178, 182, 182, 192, 192, 195, 195, 204, 204, 208, 208, 210, 210, 214, 214, 220, 220, 228, 228, 229, 229, 242, 242, 246, 246, 248, 248, 260, 260, 275, 275, 280, 280, 294, 294, 298, 298, 307, 307, 312, 312, 316, 316, 323, 323, 333, 333, 347, 347, 352, 352, 364, 364, 372, 372, 381, 381, 388, 388, 404, 404, 429, 429, 436, 436, 438, 438, 443, 443, 466, 466, 476, 476, 483, 483, 492, 492, 494, 494, 513, 513, 515, 515, 535, 535, 552, 552, 562, 562, 563, 563, 568, 568, 592, 592, 607, 607, 620, 620, 625, 625, 657, 657, 671, 671, 685, 685, 754, 754, 760, 760, 764, 764, 786, 786, 884, 884, 893, 893, 935, 935, 944, 944], "q = (0, 1/2, 1/2)": [29, 29, 32, 32, 35, 35, 41, 41, 55, 55, 57, 57, 63, 63, 64, 64, 67, 67, 68, 68, 76, 76, 76, 76, 79, 79, 80, 80, 85, 85, 89, 89, 93, 93, 93, 93, 100, 100, 105, 105, 107, 107, 110, 110, 125, 125, 127, 127, 136, 136, 139, 139, 153, 153, 155, 155, 158, 158, 160, 160, 165, 165, 166, 166, 170, 170, 171, 171, 178, 178, 179, 179, 186, 186, 198, 198, 199, 199, 206, 206, 215, 215, 215, 215, 220, 220, 230, 230, 230, 230, 241, 241, 250, 250, 250, 250, 263, 263, 263, 263, 294, 294, 294, 294, 304, 304, 309, 309, 314, 314, 319, 319, 328, 328, 332, 332, 340, 340, 358, 358, 366, 366, 371, 371, 384, 384, 386, 386, 418, 418, 420, 420, 441, 441, 441, 441, 455, 455, 456, 456, 477, 477, 478, 478, 494, 494, 495, 495, 510, 510, 511, 511, 552, 552, 556, 556, 561, 561, 565, 565, 593, 593, 593, 593, 614, 614, 620, 620, 630, 630, 636, 636, 673, 673, 674, 674, 751, 751, 757, 757, 776, 776, 788, 788, 885, 885, 890, 890, 935, 935, 940, 940], "q = (0, 0, 1/2)": [30, 30, 32, 32, 34, 34, 43, 43, 55, 55, 57, 57, 62, 62, 64, 64, 66, 66, 68, 68, 75, 75, 76, 76, 79, 79, 80, 80, 85, 85, 88, 88, 92, 92, 94, 94, 101, 101, 104, 104, 106, 106, 111, 111, 126, 126, 126, 126, 136, 136, 141, 141, 152, 152, 156, 156, 157, 157, 161, 161, 165, 165, 166, 166, 170, 170, 171, 171, 175, 175, 182, 182, 187, 187, 192, 192, 205, 205, 209, 209, 210, 210, 217, 217, 225, 225, 226, 226, 231, 231, 242, 242, 248, 248, 251, 251, 262, 262, 264, 264, 292, 292, 297, 297, 303, 303, 309, 309, 316, 316, 319, 319, 328, 328, 333, 333, 338, 338, 354, 354, 366, 366, 370, 370, 384, 384, 387, 387, 415, 415, 425, 425, 438, 438, 443, 443, 455, 455, 456, 456, 476, 476, 480, 480, 493, 493, 495, 495, 509, 509, 511, 511, 552, 552, 556, 556, 559, 559, 566, 566, 594, 594, 595, 595, 608, 608, 622, 622, 627, 627, 651, 651, 664, 664, 676, 676, 750, 750, 759, 759, 775, 775, 790, 790, 884, 884, 890, 890, 934, 934, 940, 940], "q = (1/2, 0, 0)": [32, 32, 32, 36, 39, 42, 45, 51, 51, 53, 59, 59, 62, 64, 66, 67, 68, 71, 72, 76, 76, 78, 79, 79, 84, 85, 85, 86, 87, 91, 92, 93, 95, 95, 97, 100, 101, 106, 106, 107, 110, 111, 117, 126, 127, 127, 128, 131, 139, 139, 143, 145, 150, 152, 153, 156, 157, 158, 159, 161, 163, 165, 168, 171, 171, 173, 177, 177, 180, 181, 183, 183, 189, 192, 192, 194, 199, 201, 206, 206, 208, 211, 213, 216, 220, 224, 226, 227, 230, 236, 236, 243, 246, 247, 249, 254, 270, 270, 270, 271, 281, 282, 288, 289, 296, 299, 300, 301, 304, 305, 305, 318, 319, 322, 326, 327, 329, 336, 343, 346, 359, 362, 377, 379, 383, 386, 391, 393, 413, 415, 423, 424, 425, 426, 435, 440, 444, 445, 467, 469, 476, 477, 477, 481, 494, 497, 498, 500, 507, 509, 526, 530, 532, 536, 559, 560, 568, 570, 572, 576, 580, 582, 596, 602, 615, 630, 636, 639, 643, 645, 653, 660, 681, 682, 690, 709, 738, 746, 754, 762, 770, 774, 778, 787, 883, 884, 886, 888, 934, 935, 935, 938], "q = (1/2, 1/2, 1/2)": [32, 32, 42, 42, 45, 45, 49, 49, 52, 52, 52, 52, 63, 63, 64, 64, 69, 69, 70, 70, 78, 78, 81, 81, 83, 83, 86, 86, 92, 92, 93, 93, 97, 97, 98, 98, 105, 105, 106, 106, 115, 115, 119, 119, 126, 126, 127, 127, 138, 138, 144, 144, 154, 154, 154, 154, 158, 158, 159, 159, 165, 165, 165, 165, 168, 168, 172, 172, 181, 181, 186, 186, 193, 193, 200, 200, 200, 200, 204, 204, 207, 207, 213, 213, 221, 221, 222, 222, 233, 233, 239, 239, 246, 246, 250, 250, 269, 269, 270, 270, 291, 291, 295, 295, 297, 297, 302, 302, 308, 308, 308, 308, 316, 316, 324, 324, 332, 332, 352, 352, 366, 366, 370, 370, 389, 389, 391, 391, 420, 420, 422, 422, 425, 425, 426, 426, 458, 458, 462, 462, 477, 477, 479, 479, 492, 492, 494, 494, 510, 510, 515, 515, 558, 558, 559, 559, 566, 566, 566, 566, 591, 591, 596, 596, 625, 625, 638, 638, 647, 647, 650, 650, 684, 684, 690, 690, 747, 747, 758, 758, 770, 770, 785, 785, 884, 884, 886, 886, 936, 936, 936, 936], "q = (1/2, 1/2, 0)": [33, 33, 38, 38, 39, 39, 46, 46, 53, 53, 58, 58, 63, 63, 67, 67, 70, 70, 74, 74, 76, 76, 81, 81, 82, 82, 85, 85, 88, 88, 93, 93, 93, 93, 102, 102, 102, 102, 108, 108, 110, 110, 122, 122, 127, 127, 128, 128, 139, 139, 147, 147, 149, 149, 154, 154, 157, 157, 159, 159, 166, 166, 167, 167, 173, 173, 176, 176, 180, 180, 186, 186, 191, 191, 194, 194, 199, 199, 203, 203, 208, 208, 214, 214, 225, 225, 227, 227, 233, 233, 238, 238, 246, 246, 251, 251, 270, 270, 271, 271, 282, 282, 288, 288, 296, 296, 301, 301, 306, 306, 311, 311, 318, 318, 326, 326, 335, 335, 343, 343, 363, 363, 377, 377, 385, 385, 392, 392, 414, 414, 423, 423, 426, 426, 437, 437, 444, 444, 468, 468, 477, 477, 479, 479, 496, 496, 499, 499, 508, 508, 528, 528, 534, 534, 559, 559, 569, 569, 573, 573, 581, 581, 600, 600, 622, 622, 637, 637, 641, 641, 661, 661, 683, 683, 694, 694, 744, 744, 759, 759, 768, 768, 784, 784, 884, 884, 887, 887, 935, 935, 937, 937], "q = (1/2, 0, 1/2)": [35, 35, 41, 41, 43, 43, 48, 48, 52, 52, 54, 54, 63, 63, 64, 64, 69, 69, 69, 69, 79, 79, 80, 80, 81, 81, 86, 86, 93, 93, 93, 93, 97, 97, 100, 100, 103, 103, 108, 108, 116, 116, 119, 119, 125, 125, 126, 126, 139, 139, 144, 144, 152, 152, 155, 155, 159, 159, 161, 161, 163, 163, 165, 165, 166, 166, 174, 174, 182, 182, 187, 187, 192, 192, 197, 197, 202, 202, 206, 206, 210, 210, 213, 213, 216, 216, 225, 225, 232, 232, 239, 239, 245, 245, 251, 251, 269, 269, 270, 270, 290, 290, 294, 294, 299, 299, 300, 300, 306, 306, 310, 310, 319, 319, 324, 324, 331, 331, 352, 352, 364, 364, 369, 369, 390, 390, 392, 392, 419, 419, 423, 423, 426, 426, 426, 426, 458, 458, 462, 462, 477, 477, 479, 479, 493, 493, 493, 493, 510, 510, 515, 515, 558, 558, 560, 560, 565, 565, 566, 566, 591, 591, 596, 596, 623, 623, 639, 639, 644, 644, 654, 654, 678, 678, 697, 697, 748, 748, 758, 758, 772, 772, 783, 783, 884, 884, 886, 886, 934, 934, 937, 937]}, "dispersion_cm-1": {"(ζ, 0, 0)": {"ζ = 0": [0, 0, 0, 16, 27, 42, 45, 45, 49, 49, 51, 52, 61, 62, 64, 66, 67, "…", 890, 933, 935, 938, 943], "ζ = 1/4*": [14, 19, 30, 39, 39, 44, 44, 47, 51, 51, 53, 55, 61, 63, 66, "…", 889, 933, 934, 938, 940], "ζ = 1/2": [31, 32, 33, 36, 39, 42, 45, 51, 51, 53, 59, 59, 62, 64, 66, "…", 888, 934, 935, 935, 938]}, "(0, ζ, 0)": {"ζ = 0": [0, 0, 0, 16, 27, 42, 45, 45, 49, 50, 52, 52, 61, 62, 64, 64, 66, "…", 897, 933, 938, 942, 945], "ζ = 1/4*": [5, 10, 14, 16, 25, 40, 44, 45, 49, 50, 52, 52, 62, 62, 63, "…", 896, 934, 937, 943, 945], "ζ = 1/2": [10, 10, 19, 19, 30, 30, 44, 44, 50, 50, 52, 52, 62, 62, 63, 63, 67, 67, 72, 72, 77, 77, 78, 78, 79, 79, 82, 82, 85, 85, "…", 786, 786, 884, 884, 893, 893, 935, 935, 944, 944]}, "(0, 0, ζ)": {"ζ = 0": [0, 0, 0, 16, 27, 42, 45, 45, 49, 49, 51, 52, 61, 62, 64, 64, 66, "…", 891, 933, 935, 938, 945], "ζ = 1/4*": [13, 15, 23, 30, 38, 40, 42, 42, 46, 48, 52, 55, 59, 62, 63, "…", 891, 933, 935, 938, 943], "ζ = 1/2": [30, 30, 32, 32, 34, 34, 43, 43, 55, 55, 57, 57, 62, 62, 64, 64, 66, 66, 68, 68, 75, 75, 76, 76, 79, 79, 80, 80, 85, 85, "…", 790, 790, 884, 884, 890, 890, 934, 934, 940, 940]}}, "density_of_states": {"bin_width_cm-1": 50, "percent_of_modes": [5, 14, 9, 12, 10, 6, 7, 5, 5, 6, 3, 5, 4, 3, 1, 3, 0, 2, 2]}, "mean_frequency_cm-1": 326, "mean_frequency_by_element_cm-1": {"Sn": 123, "W": 193, "O": 434}, "debye_temperature_of_the_mean_frequency_K": 625, "widest_gap_cm-1": 92, "branch_groups": [{"branches": 96, "range_cm-1": [0, 254], "kinetic_energy_percent": {"Sn": 48, "O": 32, "W": 20}}, {"branches": 32, "range_cm-1": [260, 397], "kinetic_energy_percent": {"O": 87}}, {"branches": 48, "range_cm-1": [403, 718], "kinetic_energy_percent": {"O": 96}}, {"branches": 8, "range_cm-1": [738, 791], "kinetic_energy_percent": {"O": 96}}, {"branches": 4, "range_cm-1": [883, 897], "kinetic_energy_percent": {"O": 96}}, {"branches": 4, "range_cm-1": [933, 945], "kinetic_energy_percent": {"O": 94}}], "zero_point_energy_meV_per_atom": 60.6, "vibrational_free_energy_meV_per_atom": {"50 K": 60, "100 K": 57, "200 K": 44, "298 K": 22, "600 K": -81, "1000 K": -273}, "vibrational_entropy_J_per_K_mol_atoms": {"50 K": 3.1, "100 K": 8.3, "200 K": 17.4, "298 K": 24.6, "600 K": 39.8, "1000 K": 52.0}, "isochoric_heat_capacity_J_per_K_mol_atoms": {"50 K": 5.1, "100 K": 10.1, "200 K": 16.4, "298 K": 19.6, "600 K": 23.2, "1000 K": 24.3}, "isochoric_specific_heat_at_298_K_J_per_g_K": 0.314, "mean_on_site_force_constant_N_per_m": {"Sn": 150, "W": 724, "O": 224}, "rms_displacement_along_one_axis_at_298_K_Å": {"Sn": 0.111, "W": 0.089, "O": 0.115}, "rms_displacement_along_one_axis_at_0_K_Å": {"Sn": 0.04, "W": 0.03, "O": 0.06}, "rms_displacement_by_axis_at_298_K_Å": {"Sn": {"a": 0.107, "b": 0.116, "c": 0.108}, "W": {"a": 0.084, "b": 0.098, "c": 0.082}, "O": {"a": 0.117, "b": 0.12, "c": 0.107}}}, "structure": {"cell": {"a": 7.943, "b": 13.651, "c": 10.61, "beta": 114.41}, "sites": [["Sn", "4e", 0.059, 0.1501, 0.1083], ["Sn", "4e", 0.1931, 0.0982, 0.7984], ["Sn", "4e", 0.2601, 0.6476, 0.041], ["Sn", "4e", 0.4036, 0.6019, 0.7297], ["W", "4e", 0.2243, 0.168, 0.4626], ["W", "4e", 0.4317, 0.6736, 0.3954], ["O", "4e", 0.0161, 0.2157, 0.4862], ["O", "4e", 0.1479, 0.0587, 0.3755], ["O", "4e", 0.1756, 0.2372, 0.2921], ["O", "4e", 0.2212, 0.7193, 0.4167], ["O", "4e", 0.3082, 0.1134, 0.6507], ["O", "4e", 0.3119, 0.1809, 0.0617], ["O", "4e", 0.3516, 0.5633, 0.3046], ["O", "4e", 0.3741, 0.7419, 0.2206], ["O", "4e", 0.4825, 0.119, 0.9201], ["O", "4e", 0.4856, 0.1773, 0.5161]], "relaxed_in": "r²SCAN+rVV10", "starting_structure": "a calculated one from the Materials Project"}, "ground_state": {"method": "r²SCAN+rVV10", "program": "dft", "energy_above_hull_meV_per_atom": 29, "magnetic_order": "none"}, "notes_on_the_results": {"notes": ["The zone's boundary is listed only where a wave doubles the cell. The softest mode there has 48% of its kinetic energy on Sn, 36% on W and 16% on O, and moves the atoms mostly along a."]}, "run_times": {"this_property": ["r²SCAN+rVV10 single point, 434 runs: from 40 s (64 atoms, 32 k-points) to 5.8 min (128 atoms, 16 k-points) on 16 vCPUs, summing to 22 h.", "r²SCAN DFPT permittivity and Born charges with their ground state (64 atoms, 20 k-points, further k-points of its own for the field's response): 7 s on one H100 GPU.", "phonopy, phonon spectrum and thermal properties from given force constants (64 atoms): 20 s on 4 vCPUs (AMD EPYC).", "phonopy, phonon density of states from given force constants (64 atoms): 6 s on 4 vCPUs (AMD EPYC).", "phonopy, phonon dispersion from given force constants (64 atoms): 3 s on 4 vCPUs (AMD EPYC).", "Together these used 351 vCPU-hours and 7 s of an H100."]}}